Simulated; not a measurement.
{"formula": "KMgCoCl6", "space_group": "P312", "property": "orbital make-up of the electronic states", "method": {"name": "r²SCAN+U+rVV10 (U = 2.3 eV on Co), with Löwdin's projections of the states", "program": "our DFT code", "known_error": "In our tests on eleven compounds of Cr to Ni, VASP's U, which acts on other orbitals than our DFT code's, gave the d states 1 to 9 points more of the valence edge, in one made the lowest empty state another band's, and moved the d states' centre up by up to 0.4 eV and the anion's p down by up to 0.6 in the five where those were compared, while another choice of orbitals often changes a share by 10 to 60% of itself."}, "notes": ["Our DFT code projects the states on free atoms' orbitals, made orthogonal by Löwdin's method, and our own script averages over energy, so counts and shares are approximate.", "A shell's centre is the mean energy of the middle 80% of its filled states, over all its element's atoms, and its marks are the means around their 10% and 90% points. Its count includes its share of the bonds, so a formally empty shell has one too.", "Energies are from the valence-band top, and states are counted down to −12 eV, or −17 for K 3p and Cl 3p. A shell may have gaps between its marks, so its centre is a mean and needn't be a level. Weight in a distant band can pull a mark far out, and the centre too.", "The U lowers the filled states of the shell that it acts on and raises the empty ones, so these figures depend on its size.", "The shares of the highest filled and the lowest empty state are means over any states that are degenerate with them. Those within 0.3 eV can differ, since a flatter band nearby can outweigh that state.", "The rest of the states lies in shells that aren't named, such as most elements' outer s, or in no orbital, as between the atoms. Most metals' empty p shells aren't projected on, so their neighbours' counts and shares take in part of that weight.", "The remaining notes are on the crystal's structure and ground state.", "In a compound of low-spin Fe, Co or Ni without moments, the gap in r²SCAN+U+rVV10 can be too wide as well as too narrow."], "structure": {"cell": {"a": 6.167, "c": 6.824}, "sites": [["K", "1a", 0, 0, 0], ["Mg", "1d", "1/3", "2/3", 0.5], ["Co", "1f", "2/3", "1/3", 0.5], ["Cl", "6l", 0.378, 0.0259, 0.6939]], "relaxed_in": "r²SCAN+U+rVV10 (U = 2.3 eV on Co)", "starting_structure": "a calculated one from the Alexandria database"}, "values": {"filled_shells": {"K 3p": {"electrons_per_atom": 6.0, "centre_eV": -11.29, "lower_mark_eV": -11.3, "upper_mark_eV": -11.2}, "Co 3d": {"electrons_per_atom": 7.4, "centre_eV": -1.92, "lower_mark_eV": -3.4, "upper_mark_eV": -0.4}, "Cl 3p": {"electrons_per_atom": 5.6, "centre_eV": -1.59, "lower_mark_eV": -3.5, "upper_mark_eV": -0.2}}, "shares_within_0.3_eV_of_the_valence_band_top_percent": {"Cl 3p": 89, "Co 3d": 10, "the rest": 1}, "shares_within_0.3_eV_of_the_conduction_band_bottom_percent": {"Co 3d": 61, "Cl 3p": 35, "the rest": 4}, "shares_of_the_highest_filled_state_percent": {"Cl 3p": 83, "Co 3d": 17}, "shares_of_the_lowest_empty_state_percent": {"Co 3d": 62, "Cl 3p": 34, "the rest": 4}}, "ground_state": {"method": "r²SCAN+U+rVV10", "program": "our DFT code", "energy_above_hull_meV_per_atom": 80, "magnetic_order": "none"}, "notes_on_the_results": {"notes": ["The highest energy at which K 3p holds most of the states is −11.23 eV, and the next band begins 7.00 eV above that."]}, "run_times": {"this_property": ["Our DFT code, r²SCAN+U+rVV10 single point with density of states (9 atoms, 100 k-points, 968-point k-mesh for the density of states): 51 s on 16 vCPUs (Intel Xeon)."]}}